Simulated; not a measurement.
{"formula": "Ni4Cu3Sn", "space_group": "Pmma", "property": "relaxed structure and formation energy", "method": {"name": "r²SCAN", "program": "dft", "known_error": "On alloys and other crystals with few anions or none in our tests, it missed measured formation enthalpies by 0.05 eV per atom and volumes by 1.5% on average. Its competing phases and elements may have used any of our builds. Put on one zero, their energies agreed within 0.13 meV per atom in nine of ten, but about one magnetic run in fifty ended in another state."}, "notes": ["A learned potential took the relaxation's first steps, and DFT finished it. No distortion of lower symmetry was looked for, except any that an order of spins or orbitals brings, so the crystal may be unstable against one.", "The values with spin–orbit coupling rest on a further run, with no atom moved. All the others leave it out.", "The hull is built from a list of measured and predicted phases of these elements, in the same method. Most of those were relaxed by a learned potential and then loosely by DFT, which in a few left the potential's cell as it was.", "In our tests the cohesive energies of 22 transition metals missed by 0.4 eV per atom on average, and a compound carries its elements' errors in proportion.", "The states at the Fermi level are averaged over about 0.1 eV.", "A label such as Ni1 counts that element's sites, in the structure's order.", "The formation energy is relative to ferromagnetic fcc Ni, fcc Cu and grey Sn.", "Our list of phases has no other structure of this formula, so none was compared.", "r²SCAN puts grey tin, the reference for Sn, about 0.1 eV per atom too far below white tin, the metal (against the real difference in Mehl et al., arXiv:2010.07168). So a metal's formation energy can be about 0.1 eV too high for each Sn atom, as our fit to measured intermetallics also finds, with a wide scatter. That changes its energy above the hull only where elemental Sn is a competing phase."], "structure": {"cell": {"a": 8.298, "b": 5.334, "c": 4.303}, "sites": [["Ni", "4g", 0, 0.2364, 0], ["Ni", "4k", 0.25, 0.2363, 0.368], ["Cu", "2c", 0, 0, 0.5], ["Cu", "2e", 0.25, 0, 0.87], ["Cu", "2f", 0.25, 0.5, 0.8987], ["Sn", "2d", 0, 0.5, 0.5]], "relaxed_in": "r²SCAN", "before_relaxation": {"source": "a calculated one from the Alexandria database", "space_group": "Pmma", "cell": {"a": 8.403, "b": 5.387, "c": 4.37}, "sites": [["Ni", "4g", 0, 0.2368, 0], ["Ni", "4k", 0.25, 0.2364, 0.3636], ["Cu", "2c", 0, 0, 0.5], ["Cu", "2e", 0.25, 0, 0.8661], ["Cu", "2f", 0.25, 0.5, 0.894], ["Sn", "2d", 0, 0.5, 0.5]]}}, "values": {"formation_energy_eV_per_atom": -0.009, "energy_above_hull_meV_per_atom": 58, "cohesive_energy_eV_per_atom": 4.2, "band_gap_eV": 0.0, "states_at_fermi_level_per_eV_per_atom": 0.5, "unenhanced_sommerfeld_coefficient_mJ_per_K2_per_mol_of_atoms": 1.18, "density_g_per_cm3": 9.49, "volume_Å3_per_atom": 11.9, "magnetic_order": "none", "formation_energy_with_spin_orbit_eV_per_atom": -0.009, "band_gap_with_spin_orbit_eV": 0.0, "states_at_fermi_level_with_spin_orbit_per_eV_per_atom": 0.5, "dimensions_of_bonding": 3, "is_polar": false, "nearest_neighbours_Å": {"Ni–Cu": 2.46, "Ni–Sn": 2.57}, "neighbours": {"Ni1": "6 Cu (4 at 2.49 and 2 at 2.54 Å), 4 Ni (1 at 2.52, 2 at 2.61 and 1 at 2.81 Å) and 2 Sn at 2.57 Å [cuboctahedron]", "Ni2": "6 Cu at 2.46 to 2.68 Å, 4 Ni (1 at 2.52, 2 at 2.61 and 1 at 2.81 Å) and 2 Sn at 2.57 Å [anticuboctahedron]", "Cu1": "8 Ni at 2.49 Å, 2 Cu at 2.61 Å and 2 Sn at 2.67 Å [cuboctahedron]", "Cu2": "8 Ni (6 at 2.49 and 2 at 2.50 Å) and 4 Cu (2 at 2.61 and 2 at 2.67 Å) [anticuboctahedron]", "Cu3": "8 Ni (2 at 2.46, 4 at 2.54 and 2 at 2.68 Å), 2 Cu at 2.67 Å and 2 Sn at 2.69 Å [anticuboctahedron]", "Sn": "8 Ni at 2.57 Å and 4 Cu (2 at 2.67 and 2 at 2.69 Å) [cuboctahedron]"}, "lowest_mixture_of_other_formulas": [{"formula": "Cu", "share_of_atoms": 0.375}, {"formula": "Ni3Sn2", "space_group": "Pnma", "share_of_atoms": 0.312, "formation_energy_eV_per_atom": -0.215, "structure_is_from": "the Materials Project"}, {"formula": "Ni", "share_of_atoms": 0.312}], "energy_above_that_mixture_meV_per_atom": 58}, "notes_on_the_results": {"notes": ["No lower state came from starting with parallel or opposed spins."]}, "run_times": {"relaxation_and_ground_state": ["The learned potential PET-OMat, first guess at the structure, which DFT may not use (16 atoms): 5 s on 4 vCPUs (AMD EPYC).", "r²SCAN single point, 2 runs (16 atoms): 13 s (180 k-points, light settings) and 24 s (48 k-points, spin-polarised) on 4 vCPUs (Intel Xeon).", "r²SCAN single point, 9 runs: from 9 s (16 atoms, 180 k-points, spin-polarised, light settings) to 48 s (32 atoms, 90 k-points, spin-polarised, light settings) on 16 vCPUs, summing to 3.0 min.", "r²SCAN relaxation (16 atoms, 180 k-points, 6 steps): 13 s on 16 vCPUs (Intel Xeon).", "r²SCAN single point with band energies (16 atoms, 240 k-points, bands at 215 k-points): 43 s on 16 vCPUs (Intel Xeon).", "r²SCAN single point with density of states (16 atoms, 108 k-points, 864-point k-mesh for the density of states): 16 s on 16 vCPUs (Intel Xeon).", "r²SCAN+SOC single point with density of states (16 atoms, 108 k-points, 864-point k-mesh for the density of states): 67 s on 16 vCPUs (Intel Xeon).", "Together these used 88 vCPU-minutes."]}}